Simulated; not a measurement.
{"formula": "Mg6CoSn2", "space_group": "P-62m", "property": "orbital make-up of the electronic states", "method": {"name": "r²SCAN, with Löwdin's projections of the states", "program": "our DFT code", "known_error": "In our tests on 61 crystals, our DFT code and VASP agreed within 0.05 eV on a centre and 1 point on a share nine times in ten, but another choice of orbitals often changes a share by 10 to 60% of itself, and typically moves a centre by 0.1 eV, or by 0.3 for an early metal's d and 0.7 for a metal's p."}, "notes": ["Our DFT code projects the states on free atoms' orbitals, made orthogonal by Löwdin's method, and our own script averages over energy, so counts and shares are approximate.", "A shell's centre is the mean energy of the middle 80% of its filled states, over all its element's atoms, and its marks are the means around their 10% and 90% points. Its count includes its share of the bonds, so a formally empty shell has one too.", "Energies are from the Fermi level, and states are counted down to −12 eV, or −17 for Sn 5s and Sn 5p. A shell may have gaps between its marks, so its centre is a mean and needn't be a level. Weight in a distant band can pull a mark far out, and the centre too.", "Densities of states are of both spins, and are converged to about 5%, except beside narrow peaks and in dips. Those at the Fermi level are averaged over about 0.1 eV, so beside a steep edge they take in its tail.", "These states are calculated without spin–orbit coupling, which would split Sn 5p.", "The remaining notes are on the crystal's structure and ground state.", "r²SCAN puts the magnetic metals Cr, Fe and Co too low in energy beside many of their compounds, so one that has been made can seem unstable, most of all where that element is among its competing phases.", "r²SCAN can give a metal moments that are too large, or that the real one lacks, and can choose the wrong order."], "caution": "Some of these results are doubtful; see the notes after them.", "values": {"filled_shells": {"Co 3d": {"electrons_per_atom": 8.2, "centre_eV": -1.42, "lower_mark_eV": -2.5, "upper_mark_eV": -0.5}, "Sn 5s": {"electrons_per_atom": 1.8, "centre_eV": -7.27, "lower_mark_eV": -9.2, "upper_mark_eV": -2.6}, "Sn 5p": {"electrons_per_atom": 3.9, "centre_eV": -2.58, "lower_mark_eV": -5.3, "upper_mark_eV": -0.5}}, "states_at_the_fermi_level_per_eV_per_atom": 0.47, "mean_states_per_eV_per_atom_in_ranges_from_the_fermi_level": {"−1.5 to 0 eV": 0.67, "−0.3 to 0 eV": 0.54, "0 to 0.3 eV": 0.39, "0 to 1.5 eV": 0.31}, "shares_at_the_fermi_level_percent": {"Sn 5p": 36, "Co 3d": 17, "Sn 5s": 1, "the rest": 45}, "states_at_the_fermi_level_per_eV_per_atom_of_its_element": {"Co 3d": 0.72, "Sn 5s": 0.028, "Sn 5p": 0.77}}, "structure": {"cell": {"a": 8.011, "c": 3.375}, "sites": [["Mg", "3f", 0.3557, 0, 0], ["Mg", "3g", 0.7493, 0, 0.5], ["Co", "1a", 0, 0, 0], ["Sn", "2d", "1/3", "2/3", 0.5]], "relaxed_in": "r²SCAN", "starting_structure": "a calculated one from the Alexandria database"}, "ground_state": {"method": "r²SCAN", "program": "our DFT code", "energy_above_hull_meV_per_atom": 125, "magnetic_order": "antiferromagnetic"}, "notes_on_the_results": {"notes": ["Within 1.5 eV of the Fermi level the density of states, per eV and atom and averaged over about 0.1 eV, is highest (1.00) at −0.95 eV. It stays above half of that from −2.28 to −0.08 eV, which reaches beyond those 1.5 eV. Within 1.5 eV of the Fermi level it is lowest (0.13) at +0.45 eV.", "The rest of the states lies in shells that aren't named, such as most elements' outer s, or in no orbital, as between the atoms. At the Fermi level it is so large that the named shells are a poor description. Most metals' empty p shells aren't projected on, so their neighbours' counts and shares take in part of that weight."]}, "run_times": {"this_property": ["Our DFT code, r²SCAN single point with density of states (18 atoms, 150 k-points, 10×10×10 k-mesh for the density of states, spin-polarised): 72 s on 16 vCPUs (AMD EPYC)."]}}